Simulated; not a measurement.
{"formula": "Y8InS4", "space_group": "I4/m", "property": "electric field gradients and quadrupole couplings", "method": {"name": "r²SCAN+rVV10", "program": "dft", "known_error": "In our tests on 74 crystals, 83 quadrupole couplings of various elements lay typically 10% from the measured ones, and within 25% four times in five, though small ones can be far off."}, "notes": ["The gradients are for atoms at rest. Vzz is the tensor's principal value of largest size. A coupling is the size of eQVzz/h, for the isotope's tabulated quadrupole moment Q (Stone, IAEA, INDC(NDS)-0833, 2021). A site's number counts its element's sites in the structure's order.", "Spin–orbit coupling is left out, which can move the gradients at and beside In. In our tests it moved some heavy elements' by next to nothing, and Bi's in Bi₂Se₃ by over half."], "caution": "Some of these results are doubtful; see the notes after them.", "values": {"sites": {"Y1": {"Vzz_1e21_V_per_m2": 4.96, "asymmetry": 0.49}, "Y2": {"Vzz_1e21_V_per_m2": -1.86, "asymmetry": 0.36}, "In": {"Vzz_1e21_V_per_m2": 2.66, "asymmetry": 0.0, "Vzz_axis": "along c", "isotope": "115In", "quadrupole_coupling_size_MHz": 49.6, "highest_NQR_line_MHz": 8.26}, "S": {"Vzz_1e21_V_per_m2": 0.78, "asymmetry": 0.0, "isotope": "33S", "quadrupole_coupling_size_MHz": 1.31, "highest_NQR_line_MHz": 0.654}}}, "structure": {"cell": {"a": 13.032, "c": 3.862}, "sites": [["Y", "8h", 0.0459, 0.3421, 0], ["Y", "8h", 0.3359, 0.3731, 0], ["In", "2a", 0, 0, 0], ["S", "8h", 0.158, 0.6912, 0]], "relaxed_in": "r²SCAN+rVV10", "starting_structure": "a calculated one from the Alexandria database"}, "ground_state": {"method": "r²SCAN+rVV10", "program": "dft", "energy_above_hull_meV_per_atom": 80, "magnetic_order": "none"}, "notes_on_the_results": {"notes": ["By Löwdin's projections, In's p orbital along the axis of Vzz holds 0.79 electrons, and the two across it 0.94 each on average. These counts move charge from anions to cations, so they compare only between sites with like neighbours, and to about 0.03 electron. In our tests an imbalance of under 0.2 electron followed the gradient poorly.", "At Y1, Y2 and S, a coarser mesh of k-points may change the gradient by up to a quarter, or by 0.04 × 10²¹ V/m² where it is small."]}, "run_times": {"this_property": ["r²SCAN+rVV10 single point with electric field gradients, 2 runs (13 atoms): 9 s (324 k-points) and 16 s (625 k-points) on 16 vCPUs (AMD EPYC).", "r²SCAN+rVV10 single point (13 atoms, 324 k-points): 19 s on 16 vCPUs (AMD EPYC).", "Together these used 12 vCPU-minutes."]}}